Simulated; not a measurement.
{"formula": "Ca2Ga2GeO7", "space_group": "P2_1", "property": "relaxed structure and formation energy", "method": {"name": "r²SCAN", "program": "dft", "known_error": "On oxides and halides in our tests, it missed measured formation enthalpies by 0.07 eV per atom and volumes by 1% on average. Its competing phases and elements may have used any of our builds. Put on one zero, their energies agreed within 0.13 meV per atom in nine of ten, but about one magnetic run in fifty ended in another state."}, "notes": ["The hull is built from a list of measured and predicted phases of these elements, in the same method. Most of those were relaxed by a learned potential and then loosely by DFT, which in a few left the potential's cell as it was.", "A label such as Ca1 counts that element's sites, in the structure's order.", "Our list of phases has no other structure of this formula, so none was compared.", "The relaxed crystal is itself among the listed phases, one from the Materials Project.", "The gap in r²SCAN is typically 20 to 30% too narrow, by our tests."], "structure": {"cell": {"a": 5.183, "b": 7.878, "c": 7.905, "beta": 91.38}, "sites": [["Ca", "2a", 0.004, 0, 0.3942], ["Ca", "2a", 0.0259, 0.317, 0.0704], ["Ga", "2a", 0.4695, 0.5233, 0.8966], ["Ga", "2a", 0.497, 0.6673, 0.2558], ["Ge", "2a", 0.4519, 0.812, 0.6072], ["O", "2a", 0.1869, 0.024, 0.1109], ["O", "2a", 0.2168, 0.3074, 0.3912], ["O", "2a", 0.2901, 0.3332, 0.8206], ["O", "2a", 0.2979, 0.5661, 0.0931], ["O", "2a", 0.2815, 0.7479, 0.4204], ["O", "2a", 0.2994, 0.0097, 0.6331], ["O", "2a", 0.3025, 0.6859, 0.7609]], "relaxed_in": "r²SCAN", "before_relaxation": {"source": "a calculated one from the Materials Project", "space_group": "P2_1", "cell": {"a": 5.258, "b": 7.98, "c": 7.995, "beta": 90.02}, "sites": [["Ca", "2a", 0.0138, 0, 0.3963], ["Ca", "2a", 0.0157, 0.3225, 0.0755], ["Ga", "2a", 0.4671, 0.5194, 0.8954], ["Ga", "2a", 0.4999, 0.6648, 0.2472], ["Ge", "2a", 0.4577, 0.808, 0.6063], ["O", "2a", 0.1909, 0.0245, 0.1137], ["O", "2a", 0.2125, 0.3056, 0.3949], ["O", "2a", 0.2853, 0.3269, 0.8343], ["O", "2a", 0.2877, 0.5731, 0.0897], ["O", "2a", 0.2957, 0.7563, 0.416], ["O", "2a", 0.2984, 0.0004, 0.6521], ["O", "2a", 0.3013, 0.67, 0.7481]]}}, "values": {"formation_energy_eV_per_atom": -2.492, "energy_above_hull_meV_per_atom": 23, "cohesive_energy_eV_per_atom": 5.29, "band_gap_eV": 3.9, "gap_is_direct": false, "least_direct_gap_eV": 4.01, "density_g_per_cm3": 4.16, "volume_Å3_per_atom": 13.45, "magnetic_order": "none", "dimensions_of_bonding": 3, "is_polar": true, "nearest_neighbours_Å": {"Ge–O": 1.72, "Ga–O": 1.78, "Ca–O": 2.4}, "neighbours": {"Ca1": "8 O at 2.40 to 2.87 Å [distorted CaO₈ square antiprism]", "Ca2": "8 O (7 at 2.42 to 2.88 and 1 at 3.29 Å) and 1 Ga at 3.16 Å [1 more O at 3.84 Å]", "Ga1 and Ga2": "4 O at 1.78 to 1.87 Å [GaO₄ tetrahedron, angles 98 to 122°]", "Ge": "4 O (1 at 1.72, 2 at 1.76 and 1 at 1.78 Å) [GeO₄ tetrahedron, angles 98 to 118°]", "O1": "1 Ga at 1.78 Å and 3 Ca (1 at 2.42, 1 at 2.46 and 1 at 2.47 Å)", "O2": "1 Ge at 1.72 Å and 3 Ca (1 at 2.57, 1 at 2.66 and 1 at 2.70 Å)", "O3": "2 Ga at 1.82 and 1.85 Å (113° apart) and 2 Ca at 2.43 and 2.61 Å", "O4": "2 Ga at 1.81 and 1.84 Å (114° apart) and 2 Ca at 2.42 and 2.88 Å", "O5": "1 Ge at 1.78 Å, 1 Ga at 1.85 Å (Ge–O–Ga 113°) and 2 Ca at 2.46 and 2.87 Å", "O6": "1 Ge at 1.76 Å, 1 Ga at 1.84 Å (Ge–O–Ga 113°) and 2 Ca at 2.40 and 3.29 Å", "O7": "1 Ge at 1.76 Å, 1 Ga at 1.87 Å (Ge–O–Ga 125°) and 2 Ca at 2.42 and 2.47 Å"}, "shortest_distances_of_other_pairs_Å": {"Ga–Ge": 3.01, "Ga–Ga": 3.06, "Ca–Ge": 3.2, "Ca–Ca": 3.58}, "lowest_mixture_of_other_formulas": [{"formula": "Ca3Ga2Ge3O12", "space_group": "Ia-3d", "share_of_atoms": 0.556, "formation_energy_eV_per_atom": -2.47, "structure_is_from": "the Materials Project"}, {"formula": "Ca3Ga4O9", "space_group": "Cmm2", "share_of_atoms": 0.444, "formation_energy_eV_per_atom": -2.57, "structure_is_from": "the Materials Project"}], "energy_above_that_mixture_meV_per_atom": 23}, "notes_on_the_results": {"notes": ["DFT reaches this structure both by itself and after a learned potential has taken the relaxation's first steps. No distortion of lower symmetry was looked for, except any that an order of spins or orbitals brings, so the crystal may be unstable against one.", "Through its 8 O, Ca1 shares a face with 1 Ca, edges with 4 Ca, 1 Ga and 2 Ge, and corners with 5 Ga and 2 Ge. Through its 8 O, Ca2 shares a face with 1 Ca, edges with 4 Ca, 2 Ga and 1 Ge, and corners with 6 Ga and 1 Ge. Through its 4 O, Ga1 shares edges with 3 Ca, and corners with 3 Ca, 2 Ga (Ga–O–Ga 113 to 114°) and 1 Ge. Through its 4 O, Ga2 shares corners with 8 Ca, 2 Ga (Ga–O–Ga 113 to 114°) and 2 Ge. Through its 4 O, Ge shares edges with 3 Ca, and corners with 3 Ca and 3 Ga.", "The formation energy is relative to fcc Ca, α-Ga, diamond Ge and O₂ molecules.", "No moments survive from a start with parallel spins.", "The band gap is indirect, from the zone-boundary point k = (0.5, 0, 0) to Γ. The least direct gap lies at Γ. Here k is in the reciprocal axes of the conventional cell."]}, "run_times": {"relaxation_and_ground_state": ["The learned potential PET-MAD, first guess at the structure, which DFT may not use (24 atoms): 17 s on 4 vCPUs (Intel Xeon).", "r²SCAN single point, 2 runs (24 atoms): 18 s (126 k-points) and 23 s (36 k-points, spin-polarised) on 16 vCPUs (AMD EPYC).", "r²SCAN single point (24 atoms, 24 k-points, spin-polarised): 30 s on 4 vCPUs (AMD EPYC).", "r²SCAN relaxation, 2 runs (24 atoms): 14 s (16 k-points, 6 steps) and 18 s (36 k-points, 5 steps) on 16 vCPUs (AMD EPYC).", "r²SCAN single point with band energies, 2 runs (24 atoms, 36 k-points): 17 s (bands at 25 k-points) and 29 s (bands at 74 k-points) on 16 vCPUs (AMD EPYC).", "Together these used 35 vCPU-minutes."]}}